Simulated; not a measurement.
{"material": "amorphous Hf₆₀La₄₀ oxynitride with 17% N", "nominal_atomic_percent": {"Hf": 22.56, "La": 15.04, "N": 10.61, "O": 51.79}, "how_its_cells_were_made": "The learned potential PET-MAD-S 1.6 cooled 6 melts of about 100 atoms (starting temperature 4400 to 4500 K) at 96 to 99 K/ps, with its pressure corrected to DFT's, to 45% of their starting temperature, and then to 300 K in a few ps. VASP, in r²SCAN+rVV10 without spin, then relaxed each glass's atoms and volume at 0 K. Springs kept the hot anions from pairing. So fast a quench leaves more disorder than a real glass has, and the composition may really crystallise or unmix.", "cell": "Number 4 of 6. One cell's values scatter about the glass's.", "atoms_in_the_cell": {"Hf": 23, "La": 15, "N": 11, "O": 52}, "structure": {"method": "A learned potential's quench, last relaxed in r²SCAN+rVV10 by our DFT code.", "cubic_cell_side_angstrom": 11.285, "positions_angstrom": {"Hf": [[10.15, 0.82, 8.46], [6.76, 7.31, 7.0], [0.32, 2.62, 6.11], [8.48, 3.81, 7.39], [10.82, 7.53, 1.91], [2.43, 8.88, 1.4], [8.54, 9.67, 1.63], [6.62, 5.08, 1.96], [5.74, 7.58, 0.02], [6.94, 1.27, 6.28], [6.04, 4.56, 5.6], [2.73, 6.23, 10.99], [5.56, 10.6, 1.67], [4.73, 2.6, 3.72], [2.51, 11.17, 10.37], [8.45, 6.66, 10.21], [10.44, 0.05, 4.73], [7.93, 9.39, 4.65], [1.56, 11.02, 7.37], [9.96, 8.57, 7.17], [3.18, 5.27, 6.47], [4.7, 2.78, 0.62], [10.36, 4.39, 1.35]], "La": [[0.06, 5.58, 7.85], [8.15, 2.88, 10.67], [0.61, 1.3, 2.14], [3.7, 8.47, 8.15], [9.21, 5.87, 4.53], [5.01, 7.59, 3.8], [4.25, 1.93, 7.69], [3.22, 11.25, 4.35], [5.48, 4.89, 9.15], [0.05, 8.86, 10.05], [1.31, 8.15, 5.2], [2.21, 4.58, 3.36], [8.04, 1.72, 2.75], [1.32, 3.28, 10.17], [7.23, 10.37, 9.62]], "N": [[5.0, 1.19, 2.12], [0.77, 0.24, 9.39], [5.08, 6.16, 6.77], [9.92, 7.32, 8.84], [4.16, 3.97, 5.18], [6.85, 9.66, 2.97], [6.47, 3.21, 7.16], [6.7, 7.77, 8.96], [11.08, 0.54, 6.61], [6.73, 5.68, 11.14], [4.73, 4.14, 2.32]], "O": [[1.39, 4.34, 5.81], [6.75, 2.83, 4.44], [1.33, 5.59, 9.77], [6.16, 7.11, 1.93], [0.98, 3.62, 1.44], [2.94, 6.53, 4.55], [3.93, 9.58, 2.69], [8.43, 7.87, 5.99], [5.01, 1.1, 5.44], [8.35, 4.79, 9.1], [10.8, 2.08, 4.29], [9.57, 11.1, 2.77], [5.63, 2.73, 10.09], [7.4, 11.16, 0.81], [0.96, 10.99, 3.98], [6.16, 8.78, 5.64], [5.18, 9.67, 11.18], [6.8, 3.06, 1.19], [9.77, 6.35, 0.52], [2.46, 9.05, 10.36], [2.2, 1.5, 6.52], [3.32, 4.07, 8.13], [1.88, 10.79, 1.03], [3.37, 10.99, 8.54], [9.37, 10.15, 8.36], [1.15, 7.36, 0.56], [7.79, 8.43, 0.04], [8.59, 4.61, 2.48], [10.39, 3.93, 10.7], [8.16, 0.1, 5.09], [11.09, 2.88, 8.14], [11.13, 5.74, 2.9], [10.1, 9.46, 5.25], [9.17, 8.13, 3.08], [9.97, 4.1, 6.06], [3.45, 4.41, 11.17], [10.35, 9.21, 0.8], [8.71, 1.79, 7.28], [2.23, 6.92, 7.3], [3.09, 1.71, 10.94], [8.8, 0.89, 9.93], [7.76, 5.52, 6.51], [6.27, 0.26, 7.81], [3.77, 7.35, 1.12], [2.78, 9.78, 6.15], [0.61, 9.17, 7.58], [1.15, 8.41, 2.85], [4.24, 6.87, 9.87], [9.79, 2.41, 1.46], [6.69, 5.77, 4.05], [2.64, 2.17, 3.48], [10.86, 6.95, 6.08]]}}, "density": {"method": "The volume that VASP's r²SCAN+rVV10 gave after the learned potential's quench.", "known_error": "It was 4% from the measured density (root mean square) in 45 oxide glasses and dense films.", "g_per_cm3": 8.29}, "thermal_conductivity": {"method": "Calculated by the harmonic theory of Allen and Feldman, in r²SCAN+rVV10 without spin, by our plane-wave PAW DFT code. That relaxed the cell's atoms again at its volume, to 0.003 eV/Å, and found its force constants by perturbation theory, at 500 eV and Γ. They were interpolated to 4×4×4 wavevectors, with the long-ranged forces of the Born charges. A mode's diffusivity sums its couplings to the others by the heat flux, and we gave that sum's delta function a Gaussian's standard deviation of 0.95 meV, which is four spacings of the lower half of the modes. The modes have Bose–Einstein statistics, and the structure is frozen at every temperature. Anharmonicity, the long free paths of sound waves, any electrons' heat and a film's interfaces are left out.", "known_error": "It usually reads low, and it failed its check on films. For about 55 bulk oxide glasses at room temperature, it gave a median 0.8 of the measured value, and 0.65 to 1.1 for eight in ten. About a quarter of those were measured as diffusivities, which we multiplied by our own heat capacities. For 19 oxide and nitride films the median was 0.8 too, but that range was 0.5 to 1.6, and it predicted the changes between one laboratory's films no better than assuming none. In–Zn and In–Ga–Zn oxides read 0.45 to 0.75, and no oxide of Hf or Zr could be checked. Other temperatures are nearly unchecked, and the cold values can be much lower still, as Si₃N₄'s was at 100 K.", "at_300_k_w_per_m_k": 0.766, "along_x_y_and_z_at_300_k_w_per_m_k": [0.784, 0.753, 0.76], "by_temperature_w_per_m_k": {"100 K": 0.398, "150 K": 0.54, "200 K": 0.643, "250 K": 0.715, "300 K": 0.766, "400 K": 0.827, "500 K": 0.86, "600 K": 0.88}}, "dielectric_response": {"method": "Perturbation theory in r²SCAN+rVV10 by our DFT code, on a shifted 2×2×2 mesh, with the ions' part from the harmonic modes at Γ. One soft mode can dominate that part in a cell.", "known_error": "These weren't themselves checked against measurements. In 356 oxide cells both constants were a median 2% above those of a method in VASP, whose static constant erred by about 25% against measured oxides. That one was 1.6 to 1.8 times too high for five of nine films with much La or Zr, and only 0.4 to 0.6 of the four highest measured constants, those of Nb₂O₅, SrTa₂O₆, LaLuO₃ and a bismuth borate.", "electronic_dielectric_constant": 4.89, "static_dielectric_constant": 25.6, "mean_born_charges_e": {"Hf": 4.77, "La": 4.24, "N": -3.23, "O": -2.65}}, "run_times": ["r²SCAN+rVV10 relaxation, perturbation theory with a field and Allen–Feldman sums in our DFT code (101 atoms): 943 s on 16 vCPUs (AMD EPYC)."]}